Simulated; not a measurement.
{"formula": "La3CuSiS7", "space_group": "P6_3", "property": "point defect", "of": {"defect": "N on S's site", "site": ["S", "6c", 0.1161, 0.5899, 0.2752]}, "method": {"name": "HSE06 supercell at one k-point, with the atoms held where r²SCAN left them after a search in PBEsol, and corrected for its size", "program": "VASP 6.6.1, with our DFT code for the band gap and the permittivities, and pydefect 0.10.1 for the correction", "known_error": "Only two deep acceptors' levels were checked, which were 0.06 and 0.13 eV deeper than measured; it binds localised holes less deeply than our study in r²SCAN, by up to 2 eV in the widest gaps."}, "notes": ["Only the nearest neighbours are listed, so longer bonds may be left out.", "The remaining notes are on the crystal's structure and ground state.", "r²SCAN puts Cu's and Ag's filled d levels too high, so such a compound's gap is typically 0.6 to 1.1 eV too narrow, and can close."], "caution": "Some of these results are doubtful; see the notes after them.", "values": {"host_band_gap_eV": 2.67, "stable_charges": [1, 0, -1], "transition_levels": [{"charges": "+1/0", "above_valence_band_eV": 0.46, "below_conduction_band_eV": 2.21}, {"charges": "0/-1", "above_valence_band_eV": 0.52, "below_conduction_band_eV": 2.15}]}, "structure": {"cell": {"a": 10.358, "c": 5.851}, "sites": [["La", "6c", 0.1233, 0.3568, 0], ["Cu", "2a", 0, 0, 0.0223], ["Si", "2b", "1/3", "2/3", 0.4138], ["S", "2b", "1/3", "2/3", 0.7732], ["S", "6c", 0.0843, 0.2466, 0.5135], ["S", "6c", 0.1161, 0.5899, 0.2752]], "relaxed_in": "r²SCAN", "starting_structure": "a calculated one from the Materials Project"}, "ground_state": {"method": "r²SCAN", "program": "our DFT code", "energy_above_hull_meV_per_atom": 0, "magnetic_order": "none"}, "notes_on_the_results": {"notes": ["Charges from +1 to −1 were calculated, in a supercell of 48 atoms whose images lie 10.4 Å apart. There, at one mean-value k-point, away from Γ, VASP relaxed 13 defect structures with PBEsol, and then, with r²SCAN, the best at each charge that the defect held. A relaxation stops, often at its first step in the second functional, once it is predicted to gain under 4 meV more in the first or 8 meV in the second, and that gain is counted. One that runs out of steps may have up to 50 meV left. The size correction (after Kumagai and Oba) uses a static permittivity of 14.1 to 15.8 by axis. Of three sites it is on the one that is lowest at a charge of −1, by 0.21 and 1.02 eV in PBEsol. Its other charges were started only there, and on another site its levels may differ.", "VASP then ran HSE06 on four of the defect's structures and on the perfect cell, with the atoms held. Those are the states that were stable in r²SCAN or might become so, and the hybrid hasn't tested any other charge. The valence-band top is the perfect cell's highest level, moved by r²SCAN's step from its k-point to the true top, and the gap of 2.7 eV is HSE06's by our DFT code.", "As the Fermi level rises through the gap, the defect's charge goes from +1 to 0, then −1. (+1/0) lies 0.46 eV above the valence-band top and 2.21 eV below the conduction-band bottom. (0/−1) lies 0.52 eV above the valence-band top and 2.15 eV below the conduction-band bottom.", "Counting from the valence-band top, the study from r²SCAN's energies, in the same gap, has (+1/0) unsettled at 0.08 eV; (0/−1) at 0.65 eV. That study's energy at a charge of 0 isn't plain r²SCAN's, whose self-interaction tends to spread a carrier. The trapped hole's energy is taken from its orbital, as calculated in the same structure without that carrier.", "At a charge of −1, it has 1 Si at 1.69 Å and 2 La at 2.44 to 2.52 Å, where S had 1 Si at 2.14 Å and 3 La at 2.93 to 3.09 Å (of which 1 La is now 3.38 Å away), and lies 0.4 Å off the site. At a charge of 0, with one unpaired electron and 50% of the atoms' spin on one Cu, it has 1 Si at 1.70 Å and 2 La at 2.39 to 2.48 Å, where S had 1 Si at 2.14 Å and 3 La at 2.93 to 3.09 Å (of which 1 La is now 3.38 Å away), and lies 0.4 Å off the site. At a charge of +1, it has 1 Si at 1.69 Å, 1 S at 1.84 Å and 1 La at 2.39 Å, where S had 1 Si at 2.14 Å and 3 La at 2.93 to 3.09 Å (of which 2 La are now 3.79 to 4.57 Å away), and lies 1.4 Å off the site.", "With self-interaction taken out, the study in r²SCAN traps a hole 0.65 eV from the valence-band top, at a charge of 0. Methods can differ by half an eV or more on such a carrier, even on one structure.", "Much of the conduction-band bottom lies on La, whose 4f levels r²SCAN misplaces, so the defect's levels are less sure than usual.", "The charge 0 is stable by only 0.03 eV, which is within this method's error, so it may not be stable at all. In the study in r²SCAN, the last hole at a charge of +1 is bound hardly more deeply, if at all, than one that traps itself in the perfect crystal, which gains perhaps 0.19 eV with its self-interaction avoided. So it may belong or pass to the host, and that charge may not be stable. HSE06 often makes so wide a gap too narrow, by a few tenths of an eV or, in the widest, by over 2 eV, so levels may lie further from one edge or both than is given, and one just inside the true gap may be missed."]}, "run_times": {"this_property": ["Our DFT code, r²SCAN single point (24 atoms, 36 k-points): 25 s on 4 vCPUs (AMD EPYC).", "Our DFT code, HSE06 single point with band energies (24 atoms, 36 k-points, bands at 2 k-points): 3.6 min on 32 vCPUs (AMD EPYC).", "Our DFT code, r²SCAN single point with band energies (24 atoms, 45 k-points, bands at 4 k-points): 33 s on 4 vCPUs (AMD EPYC).", "Our DFT code, r²SCAN DFPT Γ-point phonons, permittivity and Born charges with their ground state (24 atoms, 45 k-points, further k-points of its own for the field's response): 2.7 min on 16 vCPUs (AMD EPYC).", "pydefect, finite-size charge corrections, 27 runs: 2 to 6 s each on 4 vCPUs, summing to 80 s.", "Its runs, timed or not, include those on the perfect crystal, and the semilocal search for the defect's structures."]}}